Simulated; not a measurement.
{"formula": "Ti4MnRu5", "space_group": "P4/mmm", "property": "electric field gradients and quadrupole couplings", "method": {"name": "r²SCAN", "program": "dft", "known_error": "In our tests on 74 crystals, none a known magnet or with a U, 83 quadrupole couplings lay typically 10% from the measured ones, but small ones can be far off, and in four salts with nearly degenerate d orbitals Fe's Mössbauer splittings were mostly 1.6 to 3 times too large."}, "notes": ["The gradients are those of the magnetic state, whose order, uneven filling of the orbitals or slight distortion can give a site a gradient or an asymmetry that the structure's symmetry forbids.", "The remaining notes are on the crystal's structure and ground state.", "A non-collinear magnetic order, of which none was calculated, may be lower.", "r²SCAN can give a metal moments that are too large, or that the real one lacks, and can choose the wrong order."], "caution": "Some of these results are doubtful; see the notes after them.", "values": {"sites": null}, "structure": {"cell": {"a": 3.063, "c": 15.25}, "sites": [["Ti", "2g", 0, 0, 0.1957], ["Ti", "2g", 0, 0, 0.3985], ["Mn", "1a", 0, 0, 0], ["Ru", "1d", 0.5, 0.5, 0.5], ["Ru", "2h", 0.5, 0.5, 0.1025], ["Ru", "2h", 0.5, 0.5, 0.3004]], "relaxed_in": "r²SCAN", "starting_structure": "a calculated one from the Alexandria database"}, "ground_state": {"method": "r²SCAN", "program": "dft", "energy_above_hull_meV_per_atom": 6, "magnetic_order": "antiferromagnetic"}, "notes_on_the_results": {"notes": ["The gradients are for atoms at rest. Vzz is the tensor's principal value of largest size, in 10²¹ V/m², and η its asymmetry. C_Q is the size of eQVzz/h, for ⁵⁵Mn, which has spin 5/2 and Q = +330 mb (Stone, IAEA, INDC(NDS)-0833, 2021). A site's number counts its element's sites in the structure's order. None is given as a value, since a gradient at Mn didn't settle.", "The gradient at Mn didn't settle, since its Vzz of about +0.13 changes by 0.08 on a coarser mesh of k-points.", "Vzz at other sites: Ti1 +0.21, Ti2 +0.07, Ru1 −0.07, Ru2 +0.64, Ru3 +0.50. Vzz at Ti2, Ru1 and Ru2 is unsure, since it changes much with the k-points.", "At another element's site that isn't called unsure, a coarser mesh of k-points may change the gradient by up to a quarter, or by 0.04 × 10²¹ V/m² where it is small.", "The remaining notes are on the crystal's structure and ground state.", "In its magnetic order, a distortion shifts atoms by up to 0.02 Å, which is averaged out in the structure that is given."]}, "run_times": {"this_property": ["r²SCAN single point with electric field gradients, 2 runs (40 atoms, spin-polarised): 67 s (96 k-points) and 88 s (180 k-points) on 16 vCPUs (AMD EPYC)."]}}